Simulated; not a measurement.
{"title": "Co-reactant's ligand exchange, on α-cristobalite SiO₂(101) with 4.9 single silanols per nm²: first W(NtBu)₂(NMe₂)₂ binds at O–H and loses NMe₂ as HNMe₂; and in this step NH₃ replaces the grafted group's NMe₂ with NH₂, releasing HNMe₂", "sort": "co-reactant's ligand exchange", "process": "Steps of this sort occur in a co-reactant's half-cycle of atomic layer deposition. These molecules and this surface are one of many combinations that were calculated for comparison, and need not be a working process.", "equation": "O–W(NtBu)₂(NMe₂)* + NH₃ → O–W(NtBu)₂(NH₂)* + HNMe₂", "notation": "A star marks what is bound to the surface. The atoms before a grafted atom count the surface's hydrogens that its ligands have taken, and it may be bonded to more. NtBu is tert-butylimido and NMe₂ is dimethylamido.", "surface": "α-cristobalite SiO₂(101) with 4.9 single silanols per nm², carrying the product of O–H* + W(NtBu)₂(NMe₂)₂ → O–W(NtBu)₂(NMe₂)* + HNMe₂. Its W atom is bonded to one O of the face's own", "molecules": ["W(NtBu)₂(NMe₂)₂, bis(tert-butylimido)bis(dimethylamido)tungsten (BTBMW)", "NH₃, ammonia", "HNMe₂, dimethylamine"], "series": [{"series": "on several surfaces: first W(NtBu)₂(NMe₂)₂ binds at X–H and loses NMe₂ as HNMe₂; and in this step NH₃ replaces the grafted group's NMe₂ with NH₂, releasing HNMe₂", "what_changes": "the surface", "here": "α-cristobalite SiO₂(101) with 4.9 single silanols per nm²"}, {"series": "on α-cristobalite SiO₂(101) with 4.9 single silanols per nm²: first M(NtBu)₂(NMe₂)₂ binds at O–H and loses NMe₂ as HNMe₂; and in this step NH₃ replaces the grafted group's NMe₂ with NH₂, releasing HNMe₂", "what_changes": "the central atom M", "here": "W"}, {"series": "on α-cristobalite SiO₂(101) with 4.9 single silanols per nm²: first W(NtBu)₂(NMe₂)₂ binds at O–H and loses NMe₂ as HNMe₂; and in this step HY replaces the grafted group's NMe₂ with Y, releasing HNMe₂", "what_changes": "the molecule HY", "here": "NH₃"}], "method": {"slab": "The slab was cut from the bulk crystal, with two sheets of tetrahedra. Its lowest layers are held at the bulk's places, and their cut bonds are capped with H. Its top was annealed with the learned potential PET-MAD-S 1.6, and r²SCAN+rVV10 then chose among several forms. The cell has r²SCAN+rVV10's own lattice constants. For this record DFT relaxed all but the 40 held atoms of the slab's 149 (WSi₃₂C₁₀H₃₉N₃O₆₄), in a periodic cell of 12.86 by 12.86 Å at 99° (1.63 nm²) that is 27.5 Å high. Any DFT that went into making the slab beforehand, as for its lattice constants, was done in our DFT code, another plane-wave PAW code.", "dft": "Plane-wave PAW DFT in VASP 6.6.1, with a cutoff of 500 eV, the Γ point alone, Gaussian smearing of 0.01 eV and a dipole correction. Each gas is one molecule in a box, at the same cutoff. The PAW datasets are VASP's C_GW_new, H_GW, N_GW_new, O_GW_new, Si and W_sv_GW, whose projectors are applied in real space on slabs. Structures were converged on r²SCAN+rVV10's own forces, to 0.03 eV/Å unless a doubt says otherwise, by our optimiser, in which a learned potential only chooses the next point. Each energy is then a single point from a fresh start, with its total moment held at a whole number. Where a closed shell on a slab had orbitals that polarise easily, or a narrow gap, a start with opposed moments was tried too, and a triplet if that won, if the gap was narrow or, in r²SCAN+rVV10, if one atom had filled and empty levels close together. A molecule with a small gap was tried at other total moments. Other methods began from r²SCAN+rVV10's moments, and on a slab kept an open shell's total. The lowest state is given, and that search can miss a lower one. The values in HSE06-D3(BJ), rev-vdW-DF2 and RPBE are such single points on r²SCAN+rVV10's structures, and not those methods' own minima or saddles. RPBE has no dispersion term, so can put a state that dispersion binds, as it does a large adsorbed molecule, far too high. Short launches in RPBE start each run, seed its spins, and print the charges of r²SCAN+rVV10's orbitals, which they then hold still. Their energies and forces, of which VASP can warn, aren't used.", "search": "Paths were searched with the potential PET-MAD (PET-MAD-S 1.6, learned from r²SCAN without spin), with D3(BJ) added. From 3 choices of reacting atoms it relaxed 224 poses with the bonds half made, tried to climb from 32 of them to saddles, and drove the bonds from 20 other starts, and found 39 paths, repeats included. The choices were of these sorts: at the grafted W, with the molecule's hydrogen going straight to the NMe₂; at the grafted W, with the molecule's proton passed on by an OH bonded to one Si. A second learned potential made 162 further searches for saddles and relaxed 200 poses of the adsorbed gas. 5 of the lowest paths were then tried in DFT. The record gives one that runs downhill from the gas if there is one, and otherwise the lowest, preferring those without side reactions. Each saddle has a negative curvature in DFT, and was followed down on both sides. A lower path, or another reaction altogether, may exist. Any barrier between the gas and the path's start wasn't searched for in DFT.", "zero_point_terms": "They are harmonic, from the vibrations of 20 atoms at and around the reacting bonds, with all the others held. Each is for r²SCAN+rVV10's own states, and needn't suit a method whose value is between others. DFT's are from central differences of 0.03 Å, which soften the turning of an X–H, so that a free H₂'s or HF's reads up to about 200i cm⁻¹. "}, "known_errors": ["This sort of step missed our check against measurements. Against 4 measured apparent activation energies, of silanes with silica's OH and of water with Al–CH₃, with zero-point terms added, r²SCAN+rVV10 was off by 0.27 eV on average (31% of their mean size), and too low in 2. On the same structures the error was 0.26 eV (30%) in HSE06-D3(BJ), 0.28 eV (33%) in rev-vdW-DF2, 0.48 eV (56%) in RPBE. Of 5 differences over 0.3 eV between those cases, r²SCAN+rVV10 had the right sign in 3, and was off by 0.45 eV (55%) on average. One reference was measured in supercritical CO₂, and one is our slope through two measured rates. No barrier of a metal precursor, or on a nitride, was checked. As a rough test of energies, one molecule's ligand exchanges in r²SCAN+rVV10 released this share of a whole cycle's measured heat, which includes the film's condensation: 72% for Al₂O₃. These checks, and any counts of repeated searches, are from calculations in our DFT code, another code. On our DFT code's structures for 81 cases, VASP's barriers and energies differed from that code's by a mean 0.016 eV in r²SCAN+rVV10 (1.4% of their mean size), by 0.009 eV or less in HSE06-D3(BJ) and RPBE (under 1%), and by 0.031 eV in rev-vdW-DF2 (3%). In the 38 quickest of 64 cases that were repeated whole, r²SCAN+rVV10's values differed by a median 0.013 eV (1%). But three of those searches ended with another path or site, and had values up to fourfold, or 1.5 eV, apart.", "In 97 random steps of this kind, searched with one potential, a second search with twice the tries found a path more than 0.1 eV lower, or one with no barrier, in 16, where barriers averaged 0.9 eV. Three slower ones hadn't ended, and neither search can find a mechanism that wasn't among its routes.", "In our DFT code, a finer k-mesh moved barriers and reaction energies by under 0.01 eV on average (under 1%), and by 0.17 eV at most.", "Energies are electronic ones, extrapolated to no smearing, with no zero-point, thermal or entropy terms and no spin–orbit coupling. They hold for this slab and coverage, and the slab's size wasn't varied for this case."], "doubts": ["Some of these results are doubtful; see the notes after them."], "reacting_bonds": {"site_and_mechanism": "at the grafted W, with the molecule's proton passed on by an OH bonded to one Si", "bonds_to_form": ["W112–N150", "H151–O106", "H109–N142"], "bonds_to_break": ["N150–H151", "O106–H109"], "bonds_free_to_break_or_stay": ["W112–N142"]}, "outcome": "Two saddles were found on the path. The path's largest rise is from the adsorbed complex to the products apart.", "values": [{"quantity": "barrier", "definition": "The energy of saddle 2 less that of the adsorbed complex. It's the path's largest rise from a minimum to a later saddle. The path itself starts 0.48 eV above the latter, and no barrier between those two was calculated.", "eV": {"r²SCAN+rVV10": 0.86, "HSE06-D3(BJ)": 0.98, "rev-vdW-DF2": 0.94, "RPBE": 1.35}, "agreement": "The slab's 3 methods with dispersion span 0.12 eV, or 14% of r²SCAN+rVV10's value.", "zero_point_term_to_add_eV": {"r²SCAN+rVV10": -0.02}}, {"quantity": "saddle's energy from the gas", "definition": "The energy of saddle 2 less that of the reactants apart. It's negative where the saddle lies below the gas's level.", "eV": {"r²SCAN+rVV10": 0.15, "HSE06-D3(BJ)": 0.28, "rev-vdW-DF2": 0.25, "RPBE": 1.0}, "agreement": "The slab's 3 methods with dispersion agree on the sign, and span 0.13 eV, or 87% of r²SCAN+rVV10's value. RPBE, without dispersion, has the same sign as r²SCAN+rVV10.", "zero_point_term_to_add_eV": {"r²SCAN+rVV10": 0.08}}, {"quantity": "reverse barrier", "definition": "The energy of saddle 1 less that of intermediate 1. It's the largest such rise on the way back from the path's end. In RPBE, another of the path's saddles or minima gives a larger value, which is the one given.", "eV": {"r²SCAN+rVV10": 0.07, "HSE06-D3(BJ)": 0.12, "rev-vdW-DF2": 0.07, "RPBE": 0.09}, "agreement": "The slab's 3 methods with dispersion span 0.05 eV.", "zero_point_term_to_add_eV": {"r²SCAN+rVV10": -0.14}}, {"quantity": "largest rise", "definition": "Each method's own largest rise from one state to a later one, between the reactants and the products, among the states that it calculated. In r²SCAN+rVV10 it's from the adsorbed complex to the products apart.", "eV": {"r²SCAN+rVV10": 1.18, "HSE06-D3(BJ)": 1.15, "rev-vdW-DF2": 1.21, "RPBE": 1.35}, "agreement": "The slab's 3 methods with dispersion span 0.06 eV, or 5% of r²SCAN+rVV10's value.", "zero_point_term_to_add_eV": {"r²SCAN+rVV10": -0.03}}, {"quantity": "adsorption energy", "definition": "The energy of the adsorbed complex less that of the reactants apart. It's negative where the gas binds, before it reacts. Only places near the reacting sites were searched.", "eV": {"r²SCAN+rVV10": -0.71, "HSE06-D3(BJ)": -0.7, "rev-vdW-DF2": -0.69, "RPBE": -0.35}, "agreement": "The slab's 3 methods with dispersion agree on the sign, and span 0.02 eV, or 3% of r²SCAN+rVV10's value. RPBE, without dispersion, has the same sign as r²SCAN+rVV10.", "zero_point_term_to_add_eV": {"r²SCAN+rVV10": 0.1}}, {"quantity": "reaction energy", "definition": "The energy of the products apart less that of the reactants apart. It's negative where the step releases energy. The surface after was relaxed from this path's end, and may not be in its lowest form.", "eV": {"r²SCAN+rVV10": 0.47, "HSE06-D3(BJ)": 0.45, "rev-vdW-DF2": 0.52, "RPBE": 0.12}, "agreement": "The slab's 3 methods with dispersion agree on the sign, and span 0.07 eV, or 15% of r²SCAN+rVV10's value. RPBE, without dispersion, has the same sign as r²SCAN+rVV10.", "zero_point_term_to_add_eV": {"r²SCAN+rVV10": 0.08}}, {"quantity": "reaction energy to the lowest product found", "definition": "The same equation's energy, to the lowest product of a separate search over sites and conformers, which a learned potential proposed and DFT relaxed. No path to that product was calculated. This case's series take this value. Its route or site, before it relaxed: at the grafted W, with the molecule's hydrogen going straight to the NMe₂. In it W112 is bonded to N117, N131, O98 and N150; N150 is bonded to H153, H152 and W112.", "eV": {"r²SCAN+rVV10": 0.3, "HSE06-D3(BJ)": 0.3, "rev-vdW-DF2": 0.3, "RPBE": 0.0}, "agreement": "The slab's 3 methods with dispersion agree on the sign, and span 0.00 eV, or 0% of r²SCAN+rVV10's value."}, {"quantity": "reaction energy before anything leaves", "definition": "The energy of the path's end less that of the reactants apart.", "eV": {"r²SCAN+rVV10": 0.11, "HSE06-D3(BJ)": 0.21, "rev-vdW-DF2": 0.22, "RPBE": 0.91}, "agreement": "The slab's 3 methods with dispersion agree on the sign, and span 0.11 eV, or 100% of r²SCAN+rVV10's value. RPBE, without dispersion, has the same sign as r²SCAN+rVV10.", "zero_point_term_to_add_eV": {"r²SCAN+rVV10": 0.17}}, {"quantity": "desorption energy of what leaves", "definition": "The energy of the products apart less that of the path's end. It includes the surface's relaxation afterwards, and no barrier to it was searched for.", "eV": {"r²SCAN+rVV10": 0.36, "HSE06-D3(BJ)": 0.24, "rev-vdW-DF2": 0.29, "RPBE": -0.79}, "agreement": "The slab's 3 methods with dispersion agree on the sign, and span 0.12 eV, or 33% of r²SCAN+rVV10's value. RPBE, without dispersion, has the opposite sign to r²SCAN+rVV10.", "zero_point_term_to_add_eV": {"r²SCAN+rVV10": -0.1}}], "rate_constants": {"about": "log₁₀ of rates in s⁻¹ over one saddle at one site, by harmonic transition-state theory. Each takes its method's energies, and r²SCAN+rVV10's quantum vibrations of the atoms that the zero-point terms cover, with those under 50 cm⁻¹ raised to that. The spread is that of the methods with dispersion. It isn't the whole error, since tunnelling, other paths, anharmonic motion and the other atoms' entropy are left out. None is given where a barrier is too low for the theory, or from a molecule that the method binds by under 3kT. They haven't been checked against measurements, and aren't rates of growth or etching.", "tables": [{"of": "From the gas over saddle 2. It's for a free site and an ideal gas at 1 Torr, and holds while adsorbed molecules mostly desorb again. None is given where they would mostly fill the site. The products lie above this saddle, so the whole step can be far slower.", "rates": [{"celsius": 100, "log10_per_second": {"r²SCAN+rVV10": -1.7, "HSE06-D3(BJ)": -3.3, "rev-vdW-DF2": -2.9, "RPBE": -13.1}, "spread_in_decades": 1.6}, {"celsius": 200, "log10_per_second": {"r²SCAN+rVV10": -1.1, "HSE06-D3(BJ)": -2.4, "rev-vdW-DF2": -2.1, "RPBE": -10.1}, "spread_in_decades": 1.3}, {"celsius": 300, "log10_per_second": {"r²SCAN+rVV10": -0.7, "HSE06-D3(BJ)": -1.8, "rev-vdW-DF2": -1.6, "RPBE": -8.2}, "spread_in_decades": 1.1}, {"celsius": 400, "log10_per_second": {"r²SCAN+rVV10": -0.4, "HSE06-D3(BJ)": -1.4, "rev-vdW-DF2": -1.2, "RPBE": -6.8}, "spread_in_decades": 1.0}]}, {"of": "From the adsorbed complex over saddle 2. The molecule can desorb instead, so this doesn't rank gases by how readily they react. The products lie above this saddle, so the whole step can be far slower.", "rates": [{"celsius": 100, "log10_per_second": {"r²SCAN+rVV10": 0.0, "HSE06-D3(BJ)": -1.5, "rev-vdW-DF2": -1.0, "RPBE": -6.6}, "spread_in_decades": 1.5}, {"celsius": 200, "log10_per_second": {"r²SCAN+rVV10": 2.3, "HSE06-D3(BJ)": 1.1, "rev-vdW-DF2": 1.5, "RPBE": -2.9}, "spread_in_decades": 1.2}, {"celsius": 300, "log10_per_second": {"r²SCAN+rVV10": 3.8, "HSE06-D3(BJ)": 2.8, "rev-vdW-DF2": 3.2, "RPBE": -0.5}, "spread_in_decades": 1.0}, {"celsius": 400, "log10_per_second": {"r²SCAN+rVV10": 4.9, "HSE06-D3(BJ)": 4.0, "rev-vdW-DF2": 4.3, "RPBE": 1.2}, "spread_in_decades": 0.9}]}]}, "notes": ["HSE06-D3(BJ)'s exact exchange is on VASP's coarser grid (PRECFOCK = Fast). "], "states": {"about": "All of these are r²SCAN+rVV10's, unless a key names another method. An atom's number is its place in the cell, and a bonded neighbour is any atom within about 1.3 times the sum of the covalent radii, which at a saddle can be a mere contact. Energies count from the surface before the step, with any arriving gas far away. An imaginary wavenumber is from DFT's curvature along a direction that the optimiser's model gave, so its size is roughly a lower limit. Stiff vibrations are the harmonic ones above 1300 cm⁻¹, of the atoms around the reacting bonds alone. A slab's gap and edges are those of the whole thin slab at its k-points, surface states and underside included, so they aren't the material's own. Where a molecule has no bound empty level, its LUMO is a state of its box. The dipole is the whole cell's, and is positive where its positive end is on top. Bader's charges are from VASP's smooth valence density, in basins that critic2 found, and in tests lay up to 0.23 e from those of our DFT code (about 6% of Si's, and 10% of H's). ", "in_order": [{"state": "the surface before the step", "is": "a minimum", "lengths_Å": {"H109–N142": 3.39, "O106–H109": 1.0, "W112–N142": 1.94}, "bonded_neighbours_Å": {"O106": "H109 1.00, Si82 1.62", "H109": "O106 1.00", "W112": "N117 1.75, N131 1.79, N142 1.94, O98 1.91", "N142": "C143 1.45, C141 1.46, W112 1.94"}, "bader_charges_e": {"O106": -1.5, "H109": 0.66, "W112": 2.5, "N142": -1.24}, "gap_eV": {"r²SCAN+rVV10": 4.19, "HSE06-D3(BJ)": 5.08}, "band_edges_from_the_vacuum_eV": {"r²SCAN+rVV10": {"highest_filled": -5.58, "lowest_empty": -1.39}, "HSE06-D3(BJ)": {"highest_filled": -6.15, "lowest_empty": -1.07}}, "dipole_e_Å": 0.42}, {"state": "the arriving gas", "is": "a molecule of NH₃", "lengths_Å": {"N150–H151": 1.01}, "stiff_vibrations_per_cm": [1663, 1665, 3449, 3570, 3574], "bonded_neighbours_Å": {"N150": "H152 1.01, H151 1.01, H153 1.01", "H151": "N150 1.01"}, "bader_charges_e": {"N150": -1.23, "H151": 0.41}, "homo_lumo_gap_eV": {"r²SCAN+rVV10": 6.21, "HSE06-D3(BJ)": 6.75}}, {"state": "the adsorbed complex", "is": "a minimum off the path, the lowest that was found with the gas whole, which may lie at another site", "energy_eV": -0.71, "lengths_Å": {"N150–H151": 1.02, "N150–H111": 1.6, "H153–O106": 2.03}, "bonded_neighbours_Å": {"O106": "H109 0.99, Si82 1.61", "H111": "O108 1.03", "N150": "H152 1.01, H151 1.02, H153 1.02", "H151": "N150 1.02", "H153": "N150 1.02"}, "bader_charges_e": {"O106": -1.51, "H111": 0.65, "N150": -1.31, "H151": 0.46, "H153": 0.49, "sum over the atoms from the gas": 0.08}, "gap_eV": {"r²SCAN+rVV10": 4.18, "HSE06-D3(BJ)": 5.05}, "dipole_e_Å": 0.65}, {"state": "the path's start", "is": "a minimum", "energy_eV": -0.23, "lengths_Å": {"W112–N150": 2.48, "H151–O106": 2.6, "H109–N142": 1.84, "N150–H151": 1.01, "O106–H109": 0.99, "W112–N142": 2.01}}, {"state": "saddle 1", "is": "a saddle", "energy_eV": 0.02, "lengths_Å": {"W112–N150": 2.39, "H151–O106": 2.18, "H109–N142": 1.23, "N150–H151": 1.02, "O106–H109": 1.27, "W112–N142": 2.11}, "angles_deg": {"H151–N150–W112": 109, "N142–W112–N150": 77, "N150–H151–O106": 124, "H109–O106–H151": 77, "O106–H109–N142": 175, "W112–N142–H109": 104}, "imaginary_wavenumber_per_cm": 416, "bonded_neighbours_Å": {"O106": "Si82 1.59", "H109": "N142 1.23", "W112": "N117 1.75, N131 1.80, N142 2.11, N150 2.39, O98 1.90", "N142": "H109 1.23, C141 1.47, C143 1.48, W112 2.11", "N150": "H153 1.02, H151 1.02, H152 1.02, W112 2.39", "H151": "N150 1.02"}, "bader_charges_e": {"O106": -1.51, "H109": 0.58, "W112": 2.54, "N142": -1.24, "N150": -1.3, "H151": 0.48}, "gap_eV": {"r²SCAN+rVV10": 3.56, "HSE06-D3(BJ)": 4.51}, "dipole_e_Å": 0.83}, {"state": "intermediate 1", "is": "a minimum", "energy_eV": -0.05, "lengths_Å": {"W112–N150": 2.35, "H151–O106": 1.68, "H109–N142": 1.08, "N150–H151": 1.04, "O106–H109": 1.6, "W112–N142": 2.18}, "bonded_neighbours_Å": {"O106": "Si82 1.58", "H109": "N142 1.08", "W112": "N117 1.74, N131 1.80, N142 2.18, N150 2.35, O98 1.88", "N142": "H109 1.08, C141 1.48, C143 1.48, W112 2.18", "N150": "H153 1.01, H152 1.02, H151 1.04, W112 2.35", "H151": "N150 1.04"}, "bader_charges_e": {"O106": -1.54, "H109": 0.56, "W112": 2.54, "N142": -1.25, "N150": -1.37, "H151": 0.54}, "gap_eV": {"r²SCAN+rVV10": 3.45, "HSE06-D3(BJ)": 4.41}, "dipole_e_Å": 0.98}, {"state": "saddle 2", "is": "a saddle", "energy_eV": 0.15, "lengths_Å": {"W112–N150": 2.29, "H151–O106": 1.15, "H109–N142": 1.03, "N150–H151": 1.34, "O106–H109": 2.01, "W112–N142": 2.22}, "angles_deg": {"H151–N150–W112": 104, "N142–W112–N150": 74, "N150–H151–O106": 167, "H109–O106–H151": 67, "O106–H109–N142": 148, "W112–N142–H109": 102}, "imaginary_wavenumber_per_cm": 347, "bonded_neighbours_Å": {"O106": "H151 1.15, Si82 1.59", "H109": "N142 1.03", "W112": "N117 1.74, N131 1.80, N142 2.22, N150 2.29, O98 1.89", "N142": "H109 1.03, C141 1.48, C143 1.48, W112 2.22", "N150": "H152 1.02, H153 1.02, H151 1.34, W112 2.29", "H151": "O106 1.15, N150 1.34"}, "bader_charges_e": {"O106": -1.53, "H109": 0.51, "W112": 2.54, "N142": -1.21, "N150": -1.37, "H151": 0.61}, "gap_eV": {"r²SCAN+rVV10": 3.48, "HSE06-D3(BJ)": 4.43}, "dipole_e_Å": 1.04}, {"state": "the path's end", "is": "a minimum", "energy_eV": 0.11, "lengths_Å": {"W112–N150": 2.24, "H151–O106": 1.02, "H109–N142": 1.02, "N150–H151": 1.62, "O106–H109": 2.71, "W112–N142": 2.24}, "bonded_neighbours_Å": {"O106": "H151 1.02, Si82 1.61", "H109": "N142 1.02", "W112": "N117 1.73, N131 1.80, N150 2.24, N142 2.24, O98 1.90", "N142": "H109 1.02, C141 1.48, C143 1.48, W112 2.24", "N150": "H152 1.02, H153 1.02, W112 2.24", "H151": "O106 1.02"}, "bader_charges_e": {"O106": -1.54, "H109": 0.47, "W112": 2.54, "N142": -1.18, "N150": -1.38, "H151": 0.68}, "gap_eV": {"r²SCAN+rVV10": 3.62, "HSE06-D3(BJ)": 4.58}, "dipole_e_Å": 1.07}, {"state": "the surface after the step", "is": "a minimum", "lengths_Å": {"W112–N150": 2.02, "H151–O106": 0.97, "N150–H151": 2.0}, "stiff_vibrations_per_cm": [1548, 3469, 3553, 3632], "bonded_neighbours_Å": {"O106": "H151 0.97, Si82 1.62", "W112": "N117 1.74, N131 1.76, N150 2.02, O98 1.91", "N150": "H152 1.01, H153 1.02, W112 2.02", "H151": "O106 0.97"}, "bader_charges_e": {"O106": -1.5, "W112": 2.49, "N150": -1.43, "H151": 0.67}, "gap_eV": {"r²SCAN+rVV10": 4.25, "HSE06-D3(BJ)": 5.17}, "band_edges_from_the_vacuum_eV": {"r²SCAN+rVV10": {"highest_filled": -5.94, "lowest_empty": -1.69}, "HSE06-D3(BJ)": {"highest_filled": -6.54, "lowest_empty": -1.37}}, "dipole_e_Å": 0.55}, {"state": "the leaving gas", "is": "a molecule of C₂H₇N", "lengths_Å": {"H109–N142": 1.01}, "bonded_neighbours_Å": {"H109": "N142 1.01", "N142": "H109 1.01, C141 1.45, C143 1.45"}, "bader_charges_e": {"H109": 0.4, "N142": -1.14}, "homo_lumo_gap_eV": {"r²SCAN+rVV10": 5.13, "HSE06-D3(BJ)": 5.61}}]}, "structures": {"about": "Positions in Å of the reacting groups and the atoms that hold them, with the vacuum along +z. The slab is periodic in its plane, so two bonded atoms may be printed a cell apart. The minima and saddles are r²SCAN+rVV10's.", "the path's start": "Si82 3.33 2.77 12.79; O98 3.54 -1.54 13.87; O106 2.84 2.17 14.21; H109 3.29 1.54 14.83; W112 3.60 -1.28 15.78; N117 2.62 -2.25 16.85; N131 5.31 -1.76 16.12; C141 2.83 1.24 17.32; N142 3.75 0.63 16.36; C143 5.07 1.27 16.46; H144 1.87 0.73 17.32; H145 2.66 2.30 17.08; H146 3.24 1.19 18.34; H147 5.54 1.06 17.43; H148 4.96 2.36 16.36; H149 5.73 0.91 15.67; N150 1.38 -0.49 15.04; H151 1.45 -0.03 14.14; H152 0.85 -1.34 14.86; H153 0.78 0.09 15.61", "saddle 1": "Si82 3.31 2.76 12.83; O98 3.54 -1.64 13.91; O106 2.86 2.08 14.20; H109 3.34 1.41 15.17; W112 3.58 -1.20 15.76; N117 2.56 -2.05 16.89; N131 5.26 -1.67 16.20; C141 3.03 1.41 17.31; N142 3.78 0.85 16.17; C143 5.17 1.38 16.19; H144 2.00 1.05 17.30; H145 3.02 2.50 17.24; H146 3.49 1.11 18.26; H147 5.69 1.06 17.10; H148 5.13 2.47 16.14; H149 5.72 1.01 15.32; N150 1.50 -0.32 14.99; H151 1.67 0.26 14.17; H152 0.93 -1.11 14.70; H153 0.91 0.23 15.61", "saddle 2": "Si82 3.44 2.73 12.87; O98 3.34 -1.53 13.81; O106 3.30 2.13 14.34; H109 3.51 1.35 16.18; W112 3.39 -1.23 15.67; N117 2.21 -2.18 16.51; N131 5.00 -1.93 16.10; C141 3.31 0.73 18.12; N142 3.91 0.63 16.78; C143 5.36 0.95 16.81; H144 2.23 0.59 18.05; H145 3.53 1.71 18.56; H146 3.73 -0.05 18.76; H147 5.89 0.23 17.43; H148 5.49 1.97 17.20; H149 5.77 0.90 15.80; N150 1.80 0.31 15.08; H151 2.51 1.34 14.59; H152 1.27 -0.21 14.39; H153 1.17 0.48 15.86", "the path's end": "Si82 3.44 2.75 12.84; O98 3.34 -1.53 13.85; O106 3.36 2.18 14.34; H109 2.77 1.08 16.75; W112 3.21 -1.30 15.74; N117 2.05 -2.40 16.41; N131 4.85 -1.86 16.24; C141 2.84 0.14 18.55; N142 3.37 0.39 17.20; C143 4.72 1.00 17.24; H144 1.81 -0.20 18.48; H145 2.90 1.05 19.16; H146 3.43 -0.64 19.03; H147 5.42 0.28 17.66; H148 4.70 1.91 17.83; H149 5.03 1.24 16.22; N150 1.73 0.25 15.09; H151 2.65 1.49 14.58; H152 1.31 -0.22 14.29; H153 1.00 0.27 15.79"}, "notes_on_the_results": {"doubts": ["The path's start lies 0.48 eV above the adsorbed complex. No path up to it was converged, so a higher saddle may lie there. Or a much easier way may start from that complex."]}, "run_times": ["search for the lowest product with the learned potential PET-MAD and D3(BJ), 2 runs (153 to 159 atoms): 737 to 1,139 s each on 16 vCPUs (AMD EPYC).", "first guesses at the step's saddles with the learned potential PET-MAD and D3(BJ), 2 runs (153 to 159 atoms): 1,066 to 1,074 s each on 16 vCPUs (AMD EPYC).", "relaxations with a learned potential, and not DFT, 3 runs (143 to 153 atoms): 18 to 53 s each on one shared H100.", "checks of the proposed structures with the learned potential PET-MAD and D3(BJ), 3 runs (153 to 159 atoms): 99 to 681 s each on 8 vCPUs (AMD EPYC).", "r²SCAN+rVV10 relaxation in VASP, with the learned potential PET-MAD choosing the steps (112 atoms): 765 s on 16 vCPUs (AMD EPYC).", "r²SCAN+rVV10 single point in VASP, after a rough start in RPBE, 20 runs (112 to 153 atoms): 283 to 1,825 s each on 32 vCPUs (AMD EPYC, Intel Xeon).", "r²SCAN+rVV10 relaxation of a molecule in VASP, with the learned potential PET-MAD choosing the steps, 6 runs (4 to 47 atoms): 134 to 4,562 s each on 8 vCPUs (AMD EPYC).", "r²SCAN+rVV10 single point of a molecule in VASP, after a rough start in RPBE, 4 runs (4 to 47 atoms): 120 to 547 s each on 8 vCPUs (AMD EPYC).", "r²SCAN+rVV10 relaxation in VASP, with the learned potential PET-MAD choosing the steps, 14 runs (143 to 153 atoms): 471 to 3,723 s each on 32 vCPUs (AMD EPYC, Intel Xeon).", "search for the step's paths with the learned potential PET-MAD and D3(BJ) (153 atoms): 7,667 s on 16 vCPUs (AMD EPYC).", "searches for saddles and their ends with a learned potential, and not DFT, 3 runs (153 atoms): 14 to 474 s each on one shared H100.", "turning groups about their bonds, with no energies: 3 s on 4 vCPUs (AMD EPYC).", "r²SCAN+rVV10 search for saddles and their ends in VASP, with the learned potential PET-MAD choosing the steps (153 atoms): 11,974 s on 32 vCPUs (Intel Xeon).", "rev-vdW-DF2 single point in VASP, after a rough start in RPBE, 8 runs (143 to 153 atoms): 781 to 1,334 s each on 16 vCPUs (AMD EPYC, Intel Xeon).", "RPBE single point in VASP, after a rough start in RPBE, 8 runs (143 to 153 atoms): 450 to 1,152 s each on 16 vCPUs (AMD EPYC, Intel Xeon).", "HSE06-D3(BJ) single point in VASP, after a rough start in RPBE, 8 runs (143 to 153 atoms): 1,983 to 3,698 s each on 32 vCPUs (AMD EPYC, Intel Xeon).", "rev-vdW-DF2 single point of a molecule in VASP, after a rough start in RPBE, 2 runs (4 to 10 atoms): 33 to 44 s each on 8 vCPUs (Intel Xeon).", "RPBE single point of a molecule in VASP, after a rough start in RPBE, 2 runs (4 to 10 atoms): 15 to 24 s each on 8 vCPUs (Intel Xeon).", "HSE06-D3(BJ) single point of a molecule in VASP, after a rough start in RPBE, 2 runs (4 to 10 atoms): 26 to 53 s each on 8 vCPUs (AMD EPYC, Intel Xeon).", "r²SCAN+rVV10 force constants by finite differences in VASP, 7 runs (143 to 153 atoms): 7,802 to 23,546 s each on 32 vCPUs (AMD EPYC, Intel Xeon).", "r²SCAN+rVV10 force constants by finite differences in VASP, 2 runs (4 to 10 atoms): 578 to 2,309 s each on 8 vCPUs (AMD EPYC, Intel Xeon)."]}